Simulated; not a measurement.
{"series": "On bare wurtzite ZnO(10-10), one Zn atom takes one hfac after another", "what_changes": "their number", "about": "These values are gathered from the members' own records, and the series may have further members that aren't given here. A pair of members is compared in the methods that have both. The methods disagree on it if two put it in opposite orders, each by more than any stated margin, and it's otherwise too close to tell if one is within that margin. Signs are counted likewise. A percentage is null where the mean size is within the margin. Agreement between methods doesn't show that they're right.", "quantities": [{"quantity": "the energy to take up the last ligand from its acid, in eV", "methods_and_checks": ["A model of a step in thermal atomic layer etching. Materials and reagents are varied systematically, so this pair needn't be a known or workable etch. Each value is the energy of its equation's right side less the left, so a large positive one is a very unfavourable step. What isn't in square brackets is a gas. Each gas is the one written molecule, though some would condense or form dimers, as those of Al and Ga do strongly. Plane-wave PAW DFT, with no zero-point terms. Learned potentials proposed the structures, r²SCAN+rVV10 converged them, and any other method is a single point on those. RPBE has no dispersion term, so can put a state that dispersion binds, as it does a large adsorbed molecule, far too high. This sort missed our check against whether acetylacetone etches oxide powders continuously, a little or not at all, which tests only an order. Over 9 cases, the energy of an atom's whole removal from one flat face in r²SCAN+rVV10 put 7 of 20 like pairs (35%) in the measured order, where the mark was 75% and chance gives 50%. So these energies alone don't tell which oxides an acid etches. No other acid was tested. Split afterwards, 4 of 6 pairs of one valence were right, but only 3 of the other 14. The likely reason is that these energies lack the entropy of the gas that is used up, and so favour a metal that takes more ligands. With two or more ligands on the atom, one search alone can miss a far lower form. "], "members": [{"member": "1", "note": "[surface] + Hhfac → [Zn with 1 hfac, 1 H]. hfac is hexafluoroacetylacetonate.", "r²SCAN+rVV10": -2.63, "HSE06-D3(BJ)": -2.46, "rev-vdW-DF2": -2.17, "RPBE": -1.02, "ωB97M-V": -2.72}, {"member": "2", "note": "[Zn with 1 hfac, 1 H] + Hhfac → [Zn with 2 hfac, 2 H]. hfac is hexafluoroacetylacetonate. By DFT, the surface with 2 hfac on its Zn atom and 2 H on its O atoms is metastable by about 0.6 eV. Its own record lists a doubt.", "r²SCAN+rVV10": -1.81, "HSE06-D3(BJ)": -1.66, "rev-vdW-DF2": -1.46, "RPBE": -0.38, "ωB97M-V": -1.85}], "agreement": {"margin": 0.03, "all methods but RPBE": {"on_each_member's_sign": {"agree": 2, "disagree": 0}, "on_each_pair's_order": {"agree": 1, "disagree": 0}}, "all methods": {"on_each_member's_sign": {"agree": 2, "disagree": 0}, "on_each_pair's_order": {"agree": 1, "disagree": 0}}, "HSE06-D3(BJ) against r²SCAN+rVV10": {"on_each_member's_sign": {"agree": 2, "disagree": 0}, "on_each_pair's_order": {"agree": 1, "disagree": 0}, "mean_difference": 0.16, "mean_absolute_difference_as_percent_of_the_mean_size": 7.2, "mean_absolute_difference_in_changes_between_members_as_percent_of_their_mean_size": 2.4}, "rev-vdW-DF2 against r²SCAN+rVV10": {"on_each_member's_sign": {"agree": 2, "disagree": 0}, "on_each_pair's_order": {"agree": 1, "disagree": 0}, "mean_difference": 0.405, "mean_absolute_difference_as_percent_of_the_mean_size": 18.2, "mean_absolute_difference_in_changes_between_members_as_percent_of_their_mean_size": 13.4}, "ωB97M-V against r²SCAN+rVV10": {"on_each_member's_sign": {"agree": 2, "disagree": 0}, "on_each_pair's_order": {"agree": 1, "disagree": 0}, "mean_difference": -0.065, "mean_absolute_difference_as_percent_of_the_mean_size": 2.9, "mean_absolute_difference_in_changes_between_members_as_percent_of_their_mean_size": 6.1}, "RPBE against r²SCAN+rVV10": {"on_each_member's_sign": {"agree": 2, "disagree": 0}, "on_each_pair's_order": {"agree": 1, "disagree": 0}, "mean_difference": 1.52, "mean_absolute_difference_as_percent_of_the_mean_size": 68.5, "mean_absolute_difference_in_changes_between_members_as_percent_of_their_mean_size": 22.0}}}]}